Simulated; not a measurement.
{"formula": "K2Mo2O7", "space_group": "P-1", "property": "the electronic and static permittivities, Born charges and optical vibrations at Γ", "method": {"name": "the dielectric response, starting from the crystal as relaxed in HSEsol", "program": "our DFT code", "run_in": "HSEsol", "as_run": ["Our DFT code calculated the response to a field and the vibrations at Γ by perturbation theory in HSEsol, for the relaxed crystal. The force constants come from a coarser k-mesh than usual, and are corrected by the change that r²SCAN shows between the two."], "by_quantity": ["birefringence: HSEsol, of the electrons alone, at long wavelengths; in size", "refractive index: HSEsol, of the electrons alone, at long wavelengths"], "in_general": "Perturbation theory gives the electronic permittivity and, except in most magnets, the Born charges. Where it can't take the ground state's functional, another stands in. Harmonic vibrations give the ions' part. Against measurements, r²SCAN's electronic permittivity was typically 5% off (HSE06's 2%), at worst 31% high or 66% low, and the top frequency 3%. Across 120 crystals, r²SCAN's static permittivity was typically 4% off below 20, and 21% above. Our DFT code gives the electrons' response and force constants. A repeat uses VASP. Our own scripts take slopes where runs give only forces or Berry phases, impose symmetry and sum rules, find the modes, and apply Gonze and Lee's formulas."}, "notes": ["Our DFT code calculated the response to a field and the vibrations at Γ by perturbation theory in HSEsol, for the relaxed crystal. The force constants come from a coarser k-mesh than usual, and are corrected by the change that r²SCAN shows between the two."], "values": {"electronic_permittivity": 3.04, "static_permittivity": 10.9, "refractive_index": 1.743, "birefringence": 0.192, "lowest_optical_vibration_at_Γ_in_cm⁻¹": 46, "highest_vibration_at_Γ_without_the_longitudinal_shift_in_cm⁻¹": 994, "highest_vibration_at_Γ_with_the_longitudinal_shift_in_cm⁻¹": 1000}, "structure": {"cell": {"a": 6.939, "b": 7.19, "c": 7.521, "alpha": 82.1, "beta": 67.94, "gamma": 85.39}, "sites": [["K", "2i", 0.1962, 0.34, 0.3441], ["K", "2i", 0.2586, 0.8802, 0.0647], ["Mo", "2i", 0.253, 0.4125, 0.8075], ["Mo", "2i", 0.3287, 0.851, 0.5557], ["O", "2i", 0.0102, 0.589, 0.1492], ["O", "2i", 0.1222, 0.9617, 0.7153], ["O", "2i", 0.213, 0.7116, 0.4574], ["O", "2i", 0.3214, 0.2714, 0.981], ["O", "2i", 0.3511, 0.6484, 0.7666], ["O", "2i", 0.3804, 0.3139, 0.5935], ["O", "2i", 0.4422, 0.0336, 0.3605]], "relaxed_in": "HSEsol", "starting_structure": "a measured one from the Crystallography Open Database"}, "notes_on_the_results": {"notes": ["Electronic permittivity ε∞, with the ions held: principal values of 2.68, 3.09 and 3.34, with a mean of 3.04. Well below the gap and above the vibrations, the mean gives a refractive index of 1.743, and the birefringence is 0.192.", "Born charges in e, as means over directions, with their range over an element's sites: K +1.30 to +1.36, Mo +4.31 to +5.10, O −2.12 to −1.49.", "Static permittivity, with the ions free and the cell held: principal values of 6.83, 10.6 and 15.2, with a mean of 10.9. Of the 7.86 that the ions add to the mean, 1.45 comes from the vibration at 78 cm⁻¹ (kinetic energy 69% K, 20% O and 11% Mo), 1.23 from that at 100 cm⁻¹ (66% K and 24% O) and 1.07 from that at 71 cm⁻¹ (57% K, 30% O and 12% Mo). The polar vibrations' mean frequency, weighted by what each adds and taken over inverse squares, is 104 cm⁻¹.", "Optical vibrations at Γ, without the longitudinal shift, run from 46 to 994 cm⁻¹, and number 63. The lowest one's kinetic energy is 40% K, 39% O and 21% Mo, and the highest one's 91% O. With the field that a long polar wave brings, the highest frequency in any direction is 1000 cm⁻¹."]}, "run_times": {"this_calculation": ["Our DFT code, HSEsol DFPT Γ-point phonons with their ground state (22 atoms, 12 k-points): 54 min on 16 vCPUs (AMD EPYC).", "Our DFT code, r²SCAN DFPT Γ-point phonons with their ground state, 2 runs (22 atoms): 19 s (12 k-points) and 75 s (36 k-points) on 16 vCPUs (AMD EPYC).", "Our DFT code, HSEsol single point (22 atoms, 8 k-points): 66 s on 16 vCPUs (AMD EPYC).", "Our DFT code, HSEsol DFPT permittivity and Born charges with their ground state (22 atoms, 8 k-points): 6.3 min on 16 vCPUs (Intel Xeon).", "Together these used 17 vCPU-hours."]}}